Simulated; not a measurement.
{"step": "Rh(acac)3* + O* → Rh(CH3C(O)CHC(CH2)O)(acac)2* + OH*", "covered_by": "O*, 10 in the cell, or 5.6 a nm²", "abbreviations": {"acac": "acetylacetonate, C5H7O2"}, "face": "Rh(211)", "about": "Part of a network of reactions for the thermal atomic layer deposition of Rh on itself. The slab was cut from the crystal at rev-vdW-DF2's lattice (a = 3.811 Å), and is 8.4 Å thick, with its lowest 50% of atoms held. It has (111) terraces three atoms wide, between (100) steps. In rev-vdW-DF2's tests of this slab with Cl, CO and an adatom, a finer k-mesh than the energies' moved an energy of adsorption by up to 0.02 eV (1.3%), a wider cell (where the site was the same) by 0.006 eV (0.4%), and more held layers by 0.03 eV (1.7%), where the percentages are of those energies' mean size. The clean slab has no moment in rev-vdW-DF2, but r²SCAN+rVV10 has a magnetic state that is 2 meV an atom lower, which isn't used.", "method": "Plane-wave PAW DFT in our DFT code. rev-vdW-DF2 made the structures and vibrations, from starts that learned potentials proposed, and r²SCAN+rVV10, optB88-vdW and RPBE are single points on those structures. optB88-vdW is close kin to rev-vdW-DF2, so their agreement shows little. RPBE has no dispersion, so it binds large fragments too weakly, to the slab and to each other. A star marks what is adsorbed. Energies are electronic, with no zero-point energy unless they say so. PET-MAD ran with D3 dispersion. The slab is Rh120, with its lowest 60 atoms held, in a cell of 1.78 nm² by 30 Å, with a dipole correction. Its k-mesh is 2×2 shifted for structures and 2×2 shifted for energies, which are extrapolated from a Gaussian smearing of 0.2 eV. Each energy had a search for lower electronic states. rev-vdW-DF2's also tested for a magnet, and the other methods have spin only where it found one. In a bond or a structure the slab's atoms are marked (s) and the layer's (l), and z is from the slab's highest atom under the layer alone. Atoms count as bonded within 1.22 times the sum of their covalent radii plus 0.1 Å, and hollows of different stacking aren't told apart. Wavenumbers are with the slab held still, so by the reduced mass the stretch of a bond to one of its atoms is too low, by up to about half where that atom is much the lighter. The layer is held still too, so the stretch of a heavy atom's bond to one of its light atoms can be several times too low. The layer's copies are spectators, and whatever the equation names is added to them. Every structure has that same count, which stay whole on the slab but are arranged anew, and its energy is taken against the layer alone, as its own search arranged it, which needn't be the lowest way. What is added can squeeze the spectators into the rest of a small cell, which can cost more than on a wide face at this coverage. Only a metal atom that is added, bare or in a complex, may bond to spectators, and not if one of its ligands is their like. Any other bond to one counts as another species, and so as another step. Whether such a layer would form, or last at a process's temperature, isn't tested here. Each reactant and product is at its lowest found, in a cell of its own with the whole layer. But Rh(acac)3* was sought by landing the free molecule, so a lower form may lie behind a barrier. A path may pass through such a form, and the values still count from the given one.", "the_layer_alone_in_rev-vdW-DF2": {"copies_by_their_bonds": {"O to 3 Rh": 10}}, "search": "The learned potential PET-MAD began 18 scans and 40 guesses with the bonds half made, tried tops in 64 further arrangements of the spectators, and refined the lowest. DFT tried 2 of its lowest paths, and a lower one may exist. Moves between sites, of the spectators too, are taken to be faster than the step.", "known_errors": ["Against 15 barriers of small molecules on Ru, Rh, Ir and NiAl, derived from measurements (three are those of functionals that match molecular beams, one of them RPBE), the mean absolute error was 0.41 eV (46% of the mean size) in rev-vdW-DF2, 0.50 (55%) in r²SCAN+rVV10, 0.35 (39%) in optB88-vdW and 0.16 (18%) in RPBE. On average rev-vdW-DF2 put the 7 from the gas 0.56 eV (77%) too low, the 5 splittings on the surface 0.29 eV (31%) too low and the 3 recombinations 0.28 eV (22%) too high. In rev-vdW-DF2, 29 differences between them of over 0.2 eV (0.87 on average) were 58% off, and 86% had the right sign. So rev-vdW-DF2 missed our pass mark (0.2 eV and 25%, with differences under 50% off and 85% right in sign). RPBE met it. Trends between faces are barely tested. No measured case had a halogen, a precursor or a large ligand, or was on Mo or a silicide.", "In all 26 whole reactions that were checked against tabulated enthalpies (of metal halides, carbonyls and RuO₄), all four methods put the way from the gaseous precursor to the film too far uphill, by a mean 1.6 to 1.9 eV a molecule (47% to 57% of the mean size). Their spread doesn't show this error, and how it's shared among the steps is unknown.", "That check is of clean faces. Among spectators only two values were checked, water's binding among O on Ru and CO's barrier to burning among O on Rh (with 0.44 of a layer, against the measured 0.5), and the mean absolute error was 0.18 eV (20% of the mean size) in rev-vdW-DF2, 0.33 (37%) in r²SCAN+rVV10, 0.18 (21%) in optB88-vdW and 0.27 (30%) in RPBE. These are too few for a pass.", "A lower arrangement may exist. A fragment that is no step's reactant has seldom had such a start.", "Of 161 random states and tops on covered faces, a search twice as long from another seed found one lower by over 0.1 eV for 29 (18%), by 1.12 eV at most, and only a higher one for 25. It found one for 1 of the 2 that had none.", "In 14 random cases with no spin in the narrower cells, VASP's r²SCAN+rVV10 gave the saddles' heights over their two ends within 0.008 eV of this program's on average (1.0% of their mean size), and 0.04 eV at worst."], "outcome": "The top is a saddle that was converged on DFT's forces, with a negative curvature along its mode. DFT relaxations from its two sides gave the structures before and after it. Those could stop at 0.05 eV/Å, so either may be a shelf and no true minimum.", "top_above_the_reactants_eV": {"covered": {"rev-vdW-DF2": 1.16, "r²SCAN+rVV10": 1.04, "optB88-vdW": 1.21, "RPBE": 1.73, "range": "0.69 eV, 54% of their mean size (0.17 eV without RPBE)"}, "clean": {"rev-vdW-DF2": 1.08, "r²SCAN+rVV10": 0.91, "optB88-vdW": 1.3, "RPBE": 2.37}}, "rise_of_the_top_from_the_clean_face_eV": {"rev-vdW-DF2": 2.16, "r²SCAN+rVV10": 2.36, "optB88-vdW": 1.79, "RPBE": 1.11, "range": "1.25 eV, 67% of their mean size (0.57 eV without RPBE)", "signs": "agree"}, "rates": {"about": "By transition-state theory, at kT/h over the highest in free energy of the top and the two sides, with no tunnelling, diffusion or count of equivalent paths. Where two fragments meet, a constant is per site, and is to be multiplied by both coverages. The adsorbate's atoms vibrate harmonically on a rigid slab, with imaginary modes and those under 50 cm⁻¹ raised to that, which understates the entropy of what is loosely bound. They leave out the layer's own vibrations and the entropy of its arrangements. The products apart have no energy here, so no rise to them is counted.", "°C": [200, 300, 400], "forward": {"rev-vdW-DF2_zero_point_change_to_the_top_eV": -0.15, "rev-vdW-DF2_prefactor_over_the_top_at_300_°C_per_s": "8.5e+11", "log10_rate_constant_per_s": {"rev-vdW-DF2": [1.1, 3.0, 4.4], "r²SCAN+rVV10": [2.4, 4.1, 5.3], "optB88-vdW": [0.7, 2.6, 4.1], "RPBE": [-5.0, -2.0, 0.1], "range": [7.4, 6.1, 5.2], "range_without_RPBE": [1.7, 1.5, 1.2]}}}, "in_rev-vdW-DF2": {"apart": {"Rh(acac)3*": "C to 1 Rh", "O*": "O to 3 Rh"}, "along_the_path": {"before": {"eV_against_the_top_on_the_structures_mesh": -0.87, "parting_C25–H26_Å": 1.09, "forming_H26–O44_Å": 2.18, "bonded": "C to 1 Rh (×3); O to 1 Rh; O to 3 Rh"}, "top": {"eV_against_the_top_on_the_structures_mesh": 0.0, "parting_C25–H26_Å": 1.33, "forming_H26–O44_Å": 1.24, "bonded": "C to 1 Rh (×2); O to 1 Rh; O to 2 Rh"}, "after": {"eV_against_the_top_on_the_structures_mesh": -0.27, "parting_C25–H26_Å": 1.9, "forming_H26–O44_Å": 1.0, "bonded": "C to 1 Rh (×2); O to 1 Rh; O to 2 Rh"}}, "at_the_top": {"bonds_to_the_slab_Å": {"C8–Rh(s)": [2.27], "C22–Rh(s)": [2.26], "O29–Rh(s)": [2.29], "O44–Rh(s)": [1.97, 2.02]}, "own_bonds_Å": {"C2–C6": 1.5, "Rh1–O7": 2.0, "C6–O7": 1.27, "C6–C8": 1.44, "C8–C10": 1.44, "C10–C11": 1.5, "Rh1–O15": 2.0, "C10–O15": 1.28, "C16–C20": 1.5, "Rh1–O21": 2.02, "C20–O21": 1.27, "C20–C22": 1.45, "C22–C24": 1.46, "C24–C25": 1.41, "C25–H26": 1.33, "Rh1–O29": 2.05, "C24–O29": 1.33, "C30–C34": 1.51, "Rh1–O35": 2.0, "C34–O35": 1.28, "C34–C36": 1.4, "C36–C38": 1.41, "C38–C39": 1.51, "Rh1–O43": 2.01, "C38–O43": 1.28, "H26–O44": 1.24}, "bader_charge_e": -0.32, "bader_charges_e": {"Rh1": 1.42, "C2": 0.01, "C6": 0.8, "O7": -1.03, "C8": -0.11, "C10": 0.76, "C11": 0.01, "O15": -1.04, "C16": 0.02, "C20": 0.8, "O21": -1.04, "C22": -0.12, "C24": 0.63, "C25": -0.13, "O29": -1.04, "C30": 0.02, "C34": 0.74, "O35": -1.04, "C36": -0.05, "C38": 0.75, "C39": 0.02, "O43": -1.05, "O44": -0.84}, "work_function_eV": {"the_layer_alone": 5.63, "with_it": 4.01}, "wavenumbers_cm-1": "1166i 4 28 34 51 56 58 63 65 81 90 97 113 127 142 150 156 158 169 178 200 201 209 214 223 237 242 254 260 265 278 296 325 331 343 347 367 386 422 431 437 448 457 462 519 543 555 584 609 618 634 643 650 655 676 681 686 687 773 782 847 880 914 920 927 932 939 941 971 991 993 997 1005 1010 1010 1013 1016 1019 1020 1158 1169 1191 1203 1219 1255 1257 1275 1305 1336 1339 1340 1347 1349 1385 1390 1395 1400 1403 1415 1420 1421 1422 1423 1428 1440 1454 1467 1477 1481 1512 1517 1543 2926 2933 2944 2956 2957 2992 2996 3005 3010 3011 3013 3014 3042 3054 3055 3059 3065 3072 3114 3119", "to_the_nearest_spectators_Å": ["H19–O(l) 2.46", "H27–O(l) 2.52", "C8–O(l) 2.68"], "structure_Å": "Rh1 0.00 0.00 3.75; C2 1.14 4.01 2.92; H3 1.83 3.82 2.07; H4 0.55 4.90 2.67; H5 1.75 4.18 3.81; C6 0.28 2.79 3.10; O7 0.84 1.81 3.67; C8 -1.08 2.81 2.62; H9 -1.52 3.81 2.63; C10 -2.02 1.72 2.66; C11 -3.50 1.98 2.61; H12 -3.74 2.99 2.24; H13 -4.00 1.22 1.99; H14 -3.88 1.87 3.64; O15 -1.70 0.50 2.83; C16 -1.26 -4.05 3.13; H17 -1.69 -4.14 4.13; H18 -2.09 -3.96 2.41; H19 -0.70 -4.94 2.85; C20 -0.43 -2.81 3.04; O21 -0.81 -1.85 3.78; C22 0.76 -2.77 2.21; H23 1.31 -3.72 2.22; C24 1.60 -1.58 2.19; C25 3.00 -1.69 2.28; H26 3.24 -2.34 1.14; H27 3.56 -0.75 2.30; H28 3.39 -2.49 2.92; O29 1.05 -0.38 2.03; C30 -1.52 0.82 7.65; H31 -2.36 0.11 7.67; H32 -1.94 1.81 7.41; H33 -1.05 0.85 8.64; C34 -0.56 0.41 6.57; O35 -1.04 0.50 5.39; C36 0.73 -0.04 6.91; H37 0.97 -0.04 7.97; C38 1.73 -0.49 6.04; C39 3.06 -0.94 6.58; H40 3.24 -1.98 6.29; H41 3.11 -0.85 7.68; H42 3.85 -0.33 6.13; O43 1.64 -0.58 4.76; O44 3.25 -3.17 0.22; Rh(s) -1.02 2.67 0.35; Rh(s) 0.20 -2.72 0.01; Rh(s) -0.07 0.10 0.08; Rh(s) 2.41 -2.45 -1.47; Rh(s) 4.86 -3.32 -0.92; O(l) -1.20 -5.80 0.59; O(l) 5.51 -0.60 0.72; O(l) -2.44 4.03 0.66"}}, "notes": ["Some of the clean face's values are from a cell of another width."], "run_times": ["a search for a fragment's layers with the learned potential PET-MAD (160 atoms): 5,590 s on 16 vCPUs (Intel Xeon).", "anneals by molecular dynamics, and relaxations with a learned potential, and not DFT (130 atoms): 33 s on one shared H100.", "relaxations with a learned potential, and not DFT (130 atoms): 1 s on one shared H100.", "rev-vdW-DF2 relaxation of a slab in our DFT code, 4 runs (130 atoms): 107 to 210 s each on 16 vCPUs (AMD EPYC, Intel Xeon).", "rev-vdW-DF2 single point on a slab in our DFT code, with a search for lower electronic states, 4 runs (130 to 174 atoms): 101 to 1,621 s each on 16 vCPUs (AMD EPYC, Intel Xeon).", "a search for a fragment's poses with the learned potential PET-MAD (163 atoms): 2,488 s on 16 vCPUs (AMD EPYC).", "a search for a step's saddles with the learned potential PET-MAD, 2 runs (164 to 174 atoms): 2,835 to 3,863 s each on 16 vCPUs (AMD EPYC).", "a search for a fragment's poses among spectators with the learned potential PET-MAD (173 atoms): 1,231 s on 16 vCPUs (AMD EPYC).", "rev-vdW-DF2 search for a saddle and its ends in our DFT code, with the learned potential PET-MAD choosing the steps (174 atoms): 3,639 s on 16 vCPUs (Intel Xeon).", "r²SCAN+rVV10 single point on a slab in our DFT code, with a search for lower electronic states, 2 runs (130 to 174 atoms): 459 to 1,373 s each on 16 vCPUs (Intel Xeon).", "optB88-vdW single point on a slab in our DFT code, with a search for lower electronic states, 2 runs (130 to 174 atoms): 143 to 178 s each on 16 vCPUs (AMD EPYC, Intel Xeon).", "RPBE single point on a slab in our DFT code, with a search for lower electronic states, 2 runs (130 to 174 atoms): 77 to 165 s each on 16 vCPUs (AMD EPYC).", "rev-vdW-DF2 force constants of an adsorbate by finite differences in our DFT code, 8 runs (174 atoms): 2,084 to 4,394 s each on 16 vCPUs (AMD EPYC, Intel Xeon)."]}